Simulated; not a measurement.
{"formula": "Ag3NbTe2S2", "space_group": "Cmm2", "property": "band gap", "method": {"name": "HSE06, without phonons or spin–orbit coupling, but for the values that name the coupling", "program": "dft", "known_error": "In our tests on nine compounds of Cu with an early transition metal, HSE06 was usually too wide, by 0.3 eV on average, and in two such oxides of Ag it was within 0.25."}, "notes": ["The change that spin–orbit coupling makes to the gap is from HSE06 made self-consistent with it.", "Coordinates of k are in the reciprocal axes of the conventional cell."], "structure": {"cell": {"a": 8.4, "b": 9.036, "c": 6.126}, "sites": [["Ag", "2a", 0, 0, 0], ["Ag", "4c", 0.25, 0.25, 0.4954], ["Nb", "2a", 0, 0, 0.4981], ["Te", "4d", 0.267, 0, 0.7504], ["S", "4e", 0, 0.2091, 0.2779]], "relaxed_in": "r²SCAN+rVV10", "starting_structure": "a calculated one from the Open Quantum Materials Database"}, "values": {"band_gap_eV": 1.74, "gap_type": "indirect", "valence_top_at": "zone-boundary point k = (0, 1, 0.5)", "conduction_bottom_at": "zone-boundary point k = (0, 0, 0.5)", "least_direct_gap_eV": 2.2, "least_direct_gap_at": "zone-boundary point k = (0, 1, 0.5)", "band_gap_with_spin_orbit_eV": 1.66, "least_direct_gap_with_spin_orbit_eV": 2.11}, "ground_state": {"method": "r²SCAN+rVV10", "program": "dft", "energy_above_hull_meV_per_atom": 137, "band_gap_eV": 1.23, "band_gap_with_spin_orbit_eV": 1.17, "magnetic_order": "none"}, "run_times": {"this_property": ["HSE06 single point with band energies, 2 runs (8 atoms): 16 s (3×3×3 k-mesh, bands at 2 k-points) and 33 s (105 k-points, bands at 7 k-points) on 16 vCPUs (AMD EPYC).", "HSE06+SOC single point with band energies (8 atoms, 3×3×3 k-mesh, bands at 2 k-points): 78 s on 16 vCPUs (AMD EPYC).", "Together these used 34 vCPU-minutes."]}}